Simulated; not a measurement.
{"formula": "La2Pd4Al5", "space_group": "Fmmm", "property": "electric field gradients and quadrupole couplings", "method": {"name": "r²SCAN", "program": "our DFT code", "known_error": "In our tests on 74 crystals, 83 quadrupole couplings of various elements lay typically 10% from the measured ones, and within 25% four times in five, though small ones can be far off."}, "notes": ["The gradients are for atoms at rest. Vzz is the tensor's principal value of largest size. A coupling is the size of eQVzz/h, for the isotope's tabulated quadrupole moment Q (Stone, IAEA, INDC(NDS)-0833, 2021). A site's number counts its element's sites in the structure's order.", "The gradient at Pd is what is left of large parts that cancel. In our repeats of gradients over 0.3 × 10²¹ V/m² that passed our other checks, our DFT code's and VASP's sizes differed by over a quarter at 3 of 36 sites of Pd and 12 of 55 of Pt."], "caution": "Some of these results are doubtful; see the notes after them.", "values": {"sites": {"La": {"Vzz_1e21_V_per_m2": 12.9, "asymmetry": 0.16, "isotope": "139La", "quadrupole_coupling_size_MHz": 64.2, "highest_NQR_line_MHz": 13.7}, "Pd": {"Vzz_1e21_V_per_m2": -2.39, "asymmetry": 0.73, "isotope": "105Pd", "quadrupole_coupling_size_MHz": 38.1, "highest_NQR_line_MHz": 10.5}, "Al1": {"Vzz_1e21_V_per_m2": -2.35, "asymmetry": 0.12, "Vzz_axis": "along c", "isotope": "27Al", "quadrupole_coupling_size_MHz": 8.33, "highest_NQR_line_MHz": 2.49}, "Al2": {"Vzz_1e21_V_per_m2": -1.16, "asymmetry": 0.26, "Vzz_axis": "along c", "isotope": "27Al", "quadrupole_coupling_size_MHz": 4.1, "highest_NQR_line_MHz": 1.21}, "Al3": {"Vzz_1e21_V_per_m2": 2.69, "asymmetry": 0.9, "Vzz_axis": "along b", "isotope": "27Al", "quadrupole_coupling_size_MHz": 9.53, "highest_NQR_line_MHz": 2.56}}}, "structure": {"cell": {"a": 5.526, "b": 9.638, "c": 16.089}, "sites": [["La", "8i", 0, 0, 0.3691], ["Pd", "16m", 0, 0.1588, 0.1311], ["Al", "4a", 0, 0, 0], ["Al", "8e", 0.25, 0.25, 0], ["Al", "8f", 0.25, 0.25, 0.25]], "relaxed_in": "r²SCAN", "starting_structure": "a calculated one from the Alexandria database"}, "ground_state": {"method": "r²SCAN", "program": "our DFT code", "energy_above_hull_meV_per_atom": 32, "magnetic_order": "none"}, "notes_on_the_results": {"notes": ["At Al2, a coarser mesh of k-points changes the gradient by 5%.", "By Löwdin's projections, Al1's p orbital along the axis of Vzz holds 0.91 electrons, and the two across it 0.74 each on average; Al2's p orbital along the axis of Vzz holds 0.84 electrons, and the two across it 0.73 each on average; Al3's p orbital along the axis of Vzz holds 0.68 electrons, and the two across it 0.77 each on average. These counts move charge from anions to cations, so they compare only between sites with like neighbours, and to about 0.03 electron. In our tests an imbalance of under 0.2 electron followed the gradient poorly.", "At La and Pd, a coarser mesh of k-points may change the gradient by up to a quarter, or by 0.04 × 10²¹ V/m² where it is small.", "Where the asymmetry is near 1, Vzz's sign and axis say little."]}, "run_times": {"this_property": ["Our DFT code, r²SCAN single point with electric field gradients, 2 runs (11 atoms): 8 s (486 k-points) and 11 s (960 k-points) on 16 vCPUs (AMD EPYC).", "Our DFT code, r²SCAN single point (11 atoms, 486 k-points): 8 s on 16 vCPUs (AMD EPYC).", "Together these used 7.2 vCPU-minutes."]}}